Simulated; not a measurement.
{"formula": "BaPd2AsP", "space_group": "I4/mmm", "property": "relaxed structure and formation energy", "method": {"name": "r²SCAN", "program": "dft", "known_error": "On compounds other than oxides and halides in our tests, it missed measured formation enthalpies by 0.06 eV per atom and volumes by 1.6% on average. Its competing phases and elements may have used one too. Put on one zero, their energies agreed within 0.13 meV per atom in nine of ten, but about one magnetic run in fifty ended in another state."}, "notes": ["A learned potential took the relaxation's first steps, and DFT finished it. No distortion of lower symmetry was looked for, except any that an order of spins or orbitals brings, so the crystal may be unstable against one.", "The hull is built from a list of measured and predicted phases of these elements, in the same method. Most of those were relaxed by a learned potential and then loosely by DFT, which in a few left the potential's cell as it was.", "In our tests the cohesive energies of 22 transition metals missed by 0.4 eV per atom on average, and a compound carries its elements' errors in proportion.", "The states at the Fermi level are averaged over about 0.1 eV.", "A label such as Pd1 counts that element's sites, in the structure's order.", "Our list of phases has no other structure of this formula, so none was compared."], "structure": {"cell": {"a": 4.474, "c": 20.523}, "sites": [["Ba", "4e", 0, 0, 0.1275], ["Pd", "4c", 0, 0.5, 0], ["Pd", "4e", 0, 0, 0.2964], ["As", "4e", 0, 0, 0.4333], ["P", "4d", 0, 0.5, 0.25]], "relaxed_in": "r²SCAN", "before_relaxation": {"source": "a calculated one, made by putting other elements into a structure from the Materials Project or the Crystallography Open Database and relaxing it with the learned potential PET-OMat", "space_group": "I4/mmm", "cell": {"a": 4.494, "c": 20.615}, "sites": [["Ba", "4e", 0, 0, 0.1282], ["Pd", "4c", 0, 0.5, 0], ["Pd", "4e", 0, 0, 0.2979], ["As", "4e", 0, 0, 0.4322], ["P", "4d", 0, 0.5, 0.25]]}}, "values": {"formation_energy_eV_per_atom": -0.863, "energy_above_hull_meV_per_atom": 15, "cohesive_energy_eV_per_atom": 4.16, "band_gap_eV": 0.0, "states_at_fermi_level_per_eV_per_atom": 0.32, "unenhanced_sommerfeld_coefficient_mJ_per_K2_per_mol_of_atoms": 0.76, "density_g_per_cm3": 7.37, "volume_Å3_per_atom": 20.54, "magnetic_order": "none", "dimensions_of_bonding": 3, "is_polar": false, "nearest_neighbours_Å": {"Pd–P": 2.43, "Pd–As": 2.62, "Ba–P": 3.37}, "neighbours": {"Ba": "4 P at 3.37 Å and 4 As at 3.40 Å", "Pd1": "4 As at 2.62 Å and 4 Pd at 3.16 Å", "Pd2": "4 P at 2.43 Å and 1 As at 2.81 Å", "As": "5 Pd (4 at 2.62 and 1 at 2.81 Å), 1 As at 2.74 Å and 4 Ba at 3.40 Å", "P": "4 Pd at 2.43 Å and 4 Ba at 3.37 Å"}, "shortest_distances_of_other_pairs_Å": {"Ba–Pd": 3.44}, "lowest_mixture_of_other_formulas": [{"formula": "BaPd2As2", "space_group": "I4/mmm", "share_of_atoms": 0.5, "formation_energy_eV_per_atom": -0.852, "structure_is_from": "the Materials Project"}, {"formula": "BaPd2P2", "space_group": "P4/mmm", "share_of_atoms": 0.5, "formation_energy_eV_per_atom": -0.903, "structure_is_from": "the Materials Project"}], "energy_above_that_mixture_meV_per_atom": 15}, "notes_on_the_results": {"notes": ["Through its 4 As and 4 P, Ba shares faces with 4 Ba and 5 Pd, edges with 4 Ba and 4 Pd, and corners with 4 Ba and 12 Pd. Through its 4 As, Pd1 shares edges with 4 Ba and 6 Pd, and corners with 8 Ba and 4 Pd (Pd–As–Pd 121°). Through its 1 As and 4 P, Pd2 shares faces with 5 Ba, edges with 4 Pd, and corners with 4 Ba and 8 Pd (Pd–P/As–Pd 121 to 134°).", "The formation energy is relative to bcc Ba, fcc Pd (ferromagnetic in r²SCAN, unlike the real metal; the moments lower that metal by about 10 meV per Pd atom), black As (not its usual form) and black P (measured enthalpies usually start from red P or else from white P, which lies higher).", "No lower state came from starting with parallel or opposed spins."]}, "run_times": {"relaxation_and_ground_state": ["r²SCAN single point, 8 runs (10 atoms): from 9 s (200 k-points, light settings) to 29 s (243 k-points, spin-polarised, light settings) on 4 vCPUs (AMD EPYC), summing to 2.5 min.", "r²SCAN single point, 4 runs (20 atoms, 100 k-points, spin-polarised, light settings): 16 to 22 s each on 16 vCPUs (AMD EPYC), summing to 74 s.", "r²SCAN relaxation (10 atoms, 243 k-points, 5 steps): 11 s on 16 vCPUs (AMD EPYC).", "r²SCAN single point with band energies (10 atoms, 243 k-points, bands at 127 k-points): 9 s on 16 vCPUs (AMD EPYC).", "Together these used 35 vCPU-minutes."]}}